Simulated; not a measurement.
{"formula": "RbNaCdCl4", "space_group": "P2_1/m", "property": "Bader charges", "method": {"name": "r²SCAN+rVV10, with Bader's analysis of the density", "program": "our DFT code", "known_error": "In our tests on over 100 crystals, our DFT code's and VASP's mean charges of an element differed by 0.01 e in the median, and by about 0.3 e at most, in perchlorates, where our DFT code's match a calculation with all the electrons."}, "notes": ["A Bader charge is not an oxidation state: in a salt it's usually smaller, and in an alloy it also counts how the atoms share the space.", "Our own script averages the atoms' charges, and gives any maximum of the density on a bond between two like atoms of a non-metal or metalloid to those atoms.", "The remaining notes are on the crystal's structure and ground state.", "The gap of a halide in r²SCAN+rVV10 is typically 25 to 35% too narrow, by our tests."], "structure": {"cell": {"a": 6.907, "b": 6.975, "c": 8.7, "beta": 106.44}, "sites": [["Rb", "2e", 0.228, 0.25, 0.0462], ["Na", "2e", 0.2011, 0.25, 0.5496], ["Cd", "2e", 0.7528, 0.25, 0.6623], ["Cl", "2e", 0.5027, 0.25, 0.4022], ["Cl", "2e", 0.5839, 0.25, 0.8746], ["Cl", "4f", -0.0138, 0.4931, 0.2857]], "relaxed_in": "r²SCAN+rVV10", "starting_structure": "a calculated one from the Alexandria database"}, "values": {"mean_charges_e": {"Rb": 0.88, "Na": 0.89, "Cd": 1.13, "Cl": -0.72}, "mean_basin_volumes_Å3": {"Rb": 28.6, "Na": 10.1, "Cd": 18.7, "Cl": 35.4}}, "ground_state": {"method": "r²SCAN+rVV10", "program": "our DFT code", "energy_above_hull_meV_per_atom": 95, "magnetic_order": "none"}, "run_times": {"this_property": ["Our DFT code, r²SCAN+rVV10 single point with Bader charges (14 atoms, 96 k-points): 15 s on 16 vCPUs (Intel Xeon)."]}}